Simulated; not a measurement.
{"material": "amorphous SiO₂/largely crystalline HfO₂ with an oxide layer of 50% Ca and 50% Na", "family": "dipole layers between amorphous silica and largely crystalline hafnia", "design": {"dopant": "Na", "codopant": "Ca", "share": 50}, "added_cations_1e14_per_cm2": {"Ca": 3.63, "Na": 3.63}, "method": "Learned potentials made this structure. NEP89 quenched the two films, and PET-MAD relaxed them, and then, with every mass set to 25 u, melted the middle of the stack at 5000 K, held it at 3200 K for 4.5 ps, cooled it to 1400 K in 9 ps and then to 100 K, and relaxed it. r²SCAN at 500 eV (PAW, Γ point, dipole correction) then relaxed it for up to 12 steps, towards 0.12 eV/Å. Atoms tagged 0 stayed where the potentials put them, and those tagged 2 moved as one body. The undoped stacks' and crystalline oxides' values were calculated beforehand in the DFT code, with the same PAW files. A threshold shift is the vacuum step of a blank, which is the same stack with a layer of HfO₂, less this stack's.", "check_against_measurements": "This method missed its check: for six elements, differences between mean shifts were 0.32 V off, where 0.25 was allowed and predicting no change gives 0.44. That supports a large change's direction, and not its size. The other quantities are unchecked. No measured shift was compared for Ca. No measured shift was compared for Na.", "limits": "There is no silicon channel, gate metal or fixed charge, and the layer was put at the interface by hand. The potentials have no explicit long-range electrostatics. PET-MAD's energies favour large dipoles more than r²SCAN's do, so it probably exaggerates differences between layers. The slab's free faces can set its gap. The melt's height is fixed by an assumed volume for each oxide, which the added thickness mostly repeats.", "note": "This is one small glass. Its step scatters from glass to glass by 0.6 to 1.2 V, depending on the layer, so only the mean of many is a prediction. A state's shares are as the DFT code divides it among the atoms, and another division would give other shares.", "zero_of_the_shifts": "The blank only adds HfO₂ to HfO₂, which should shift nothing, yet its vacuum step lies 0.26 ± 0.05 V from that of the stack with no layer, for an unknown cause. So the zero of these shifts is unsure by about that much, and those from the blank were mostly more negative than the measured ones.", "threshold_shift_of_all_cells_V": {"mean": -1.185, "standard_error": 0.087, "cells": 128, "mean_from_the_stack_with_no_layer": -0.92}, "r2SCAN": {"vacuum_step_hafnia_less_silica_eV": -0.121, "slab_gap_eV": 4.137, "highest_filled_state_shares": {"O": 0.93, "Si": 0.0, "Hf": 0.04, "Ca": 0.03, "Na": 0.0}, "lowest_empty_state_shares": {"O": 0.7, "Si": 0.21, "Hf": 0.01, "Ca": 0.02, "Na": 0.05}, "threshold_shift_V": -1.155, "largest_force_left_eV_per_angstrom": 0.992, "dopants": {"Ca": {"effective_coordination_number": 4.57, "oxygen_bond_angstrom": 2.351, "share_of_its_oxygens_on_Si": 0.47, "share_of_its_oxygens_on_Hf": 0.71}, "Na": {"effective_coordination_number": 4.29, "oxygen_bond_angstrom": 2.362, "share_of_its_oxygens_on_Si": 0.83, "share_of_its_oxygens_on_Hf": 0.22}}, "Si_O_Si_bridges": 43, "oxygens_on_one_Si": 10, "O_O_bonds": 0}, "structure_from_the_learned_potentials": {"cell_angstrom": [10.5, 10.5, 28.0], "elements": "O O O O O O Si O Si Si Si O O O O O Si Si Si O O O O O O Si Si Si O O O Si O O O O Si O O O O Si O O O O Si Si O O Si Si O O Si O O O O O Si Si Si Si O O O Si O O O Si O O Hf O O Hf Hf Hf O O O Hf O O O O Hf O O O Hf O O Hf O O O O Hf O Hf O O Hf O O O O O O Hf Hf Hf O Hf Hf O O O Hf Hf O Hf O O O Hf O Hf O O O O O O O O Hf Hf O O Hf O O Ca Na Ca O Na O Ca Na Na O Ca O", "tags": "01000110010010111010110110011101111010000110111101110000110000011010101022221112112112212212212122211122122221112211111112221112121121212122221111111111111111", "positions_angstrom": [[2.609, 7.785, 8.178], [7.991, 6.036, 11.971], [5.663, 5.964, 8.395], [4.306, 8.141, 6.23], [8.296, 1.01, 6.067], [5.809, 7.448, 11.618], [9.005, 10.003, 12.021], [8.242, 5.737, 7.39], [5.286, 4.387, 8.329], [7.886, 5.537, 13.544], [10.488, 8.053, 6.344], [6.395, 3.799, 7.32], [0.979, 1.9, 9.635], [2.153, 3.563, 5.61], [5.318, 3.885, 9.841], [1.387, 9.84, 9.165], [0.262, 5.252, 13.74], [8.825, 5.439, 5.904], [1.272, 8.242, 8.994], [3.838, 4.085, 7.667], [3.31, 3.239, 11.49], [0.395, 6.498, 12.664], [0.274, 1.742, 5.9], [4.276, 1.53, 9.557], [5.454, 0.07, 13.141], [6.728, 1.001, 6.397], [0.624, 3.317, 6.144], [5.373, 10.226, 14.779], [7.732, 6.958, 9.659], [9.874, 0.051, 10.712], [6.477, 1.127, 8.025], [5.402, 0.456, 9.083], [9.267, 4.643, 13.663], [6.079, 10.433, 10.452], [5.744, 2.178, 11.655], [6.797, 8.0, 7.414], [0.341, 3.379, 9.284], [1.538, 8.068, 5.826], [9.853, 0.628, 8.094], [2.889, 5.972, 6.155], [6.051, 10.086, 5.973], [1.741, 7.159, 11.992], [9.342, 3.604, 9.658], [4.785, 4.361, 5.25], [2.511, 8.218, 12.835], [1.237, 4.372, 10.27], [2.148, 4.368, 11.611], [0.265, 0.474, 9.445], [9.567, 6.902, 5.606], [9.673, 9.767, 13.417], [6.271, 0.656, 11.936], [7.33, 7.341, 11.24], [9.976, 4.324, 5.574], [4.895, 9.647, 8.295], [7.15, 6.618, 8.207], [6.222, 2.207, 5.413], [2.776, 5.873, 11.681], [1.213, 7.558, 10.448], [7.487, 4.775, 5.141], [0.604, 3.731, 7.698], [3.409, 4.463, 6.133], [5.507, 8.925, 6.976], [6.265, 3.812, 5.699], [4.582, 2.708, 10.672], [0.586, 5.62, 15.246], [0.049, 7.833, 7.996], [5.066, 8.661, 14.817], [2.859, 7.511, 6.595], [8.224, 8.668, 11.503], [9.984, 9.557, 5.995], [7.868, 0.73, 12.104], [9.77, 0.587, 6.488], [8.982, 3.598, 20.845], [1.989, 8.849, 20.852], [7.232, 10.263, 21.33], [3.732, 1.203, 22.859], [0.213, 2.215, 18.965], [3.728, 0.722, 17.395], [2.011, 3.335, 18.705], [5.484, 2.35, 22.433], [4.051, 0.488, 15.365], [9.03, 7.077, 17.132], [3.738, 8.894, 22.81], [0.234, 0.764, 17.573], [3.735, 7.464, 18.85], [1.985, 6.127, 21.042], [7.235, 6.454, 22.854], [0.3, 7.459, 18.906], [7.234, 5.013, 21.329], [1.985, 3.6, 20.848], [7.32, 7.451, 19.043], [5.487, 3.596, 20.846], [3.733, 10.262, 21.334], [5.626, 7.144, 17.217], [8.984, 8.847, 20.848], [7.278, 5.998, 17.593], [0.235, 6.454, 22.857], [5.482, 0.876, 21.045], [7.234, 1.204, 22.855], [8.972, 1.824, 17.094], [0.38, 6.025, 17.33], [0.139, 4.756, 19.0], [8.983, 2.351, 22.43], [3.735, 3.645, 22.804], [3.709, 6.107, 15.335], [1.986, 7.598, 22.434], [1.984, 0.877, 21.044], [0.233, 1.205, 22.857], [3.736, 6.452, 22.855], [3.628, 10.012, 19.177], [6.624, 4.598, 13.871], [3.816, 4.717, 19.157], [0.234, 10.264, 21.333], [3.734, 5.013, 21.328], [9.054, 8.526, 18.73], [9.059, 9.818, 17.137], [5.479, 3.335, 18.713], [3.839, 5.998, 17.292], [7.24, 4.754, 19.216], [3.743, 2.207, 18.842], [8.56, 4.456, 17.001], [5.485, 7.599, 22.43], [1.984, 2.35, 22.432], [0.233, 8.895, 22.808], [5.499, 8.513, 18.768], [5.442, 9.953, 17.432], [6.859, 0.197, 15.372], [8.984, 0.874, 21.042], [2.028, 8.603, 18.701], [5.482, 8.848, 20.846], [7.204, 0.643, 17.51], [7.326, 9.969, 19.179], [5.485, 6.125, 21.04], [1.951, 9.922, 17.117], [7.232, 8.896, 22.805], [5.622, 4.625, 17.119], [7.234, 3.647, 22.806], [7.243, 2.193, 18.953], [0.231, 3.646, 22.804], [0.234, 5.014, 21.33], [8.985, 7.599, 22.433], [8.985, 6.126, 21.042], [0.24, 10.013, 19.176], [8.939, 3.32, 18.656], [1.907, 1.941, 17.088], [2.089, 4.697, 17.264], [6.973, 3.266, 15.593], [4.218, 7.788, 10.225], [2.792, 8.393, 15.099], [7.71, 6.854, 14.453], [9.642, 5.688, 10.491], [5.601, 1.981, 17.09], [8.462, 8.864, 15.071], [7.957, 2.074, 10.013], [2.495, 3.924, 15.2], [1.346, 4.15, 13.043], [5.277, 6.697, 13.847], [1.987, 7.265, 17.058]]}, "structure_after_r2SCAN": {"cell_angstrom": [10.5, 10.5, 28.0], "elements": "O O O O O O Si O Si Si Si O O O O O Si Si Si O O O O O O Si Si Si O O O Si O O O O Si O O O O Si O O O O Si Si O O Si Si O O Si O O O O O Si Si Si Si O O O Si O O O Si O O Hf O O Hf Hf Hf O O O Hf O O O O Hf O O O Hf O O Hf O O O O Hf O Hf O O Hf O O O O O O Hf Hf Hf O Hf Hf O O O Hf Hf O Hf O O O Hf O Hf O O O O O O O O Hf Hf O O Hf O O Ca Na Ca O Na O Ca Na Na O Ca O", "tags": "01000110010010111010110110011101111010000110111101110000110000011010101022221112112112212212212122211122122221112211111112221112121121212122221111111111111111", "positions_angstrom": [[2.609, 7.785, 8.178], [8.125, 6.096, 11.964], [5.663, 5.964, 8.395], [4.306, 8.141, 6.23], [8.296, 1.01, 6.067], [5.821, 7.298, 11.53], [9.143, 9.929, 12.02], [8.242, 5.737, 7.39], [5.286, 4.387, 8.329], [7.978, 5.272, 13.367], [10.488, 8.053, 6.344], [6.395, 3.799, 7.32], [0.942, 1.877, 9.665], [2.153, 3.563, 5.61], [5.416, 3.822, 9.823], [1.428, 9.846, 9.139], [0.346, 5.032, 13.462], [8.825, 5.439, 5.904], [1.3, 8.253, 8.96], [3.838, 4.085, 7.667], [3.515, 3.177, 11.534], [0.469, 6.338, 12.477], [0.274, 1.742, 5.9], [4.35, 1.418, 9.648], [5.537, -0.215, 12.814], [6.728, 1.001, 6.397], [0.624, 3.317, 6.144], [5.52, 9.857, 14.445], [7.787, 6.986, 9.636], [9.96, -0.106, 10.693], [6.477, 1.127, 8.025], [5.497, 0.412, 9.065], [9.362, 4.377, 13.337], [6.274, 10.332, 10.351], [5.942, 2.09, 11.615], [6.797, 8.0, 7.414], [0.419, 3.391, 9.303], [1.538, 8.068, 5.826], [9.853, 0.628, 8.094], [2.889, 5.972, 6.155], [6.051, 10.086, 5.973], [1.792, 7.061, 11.832], [9.515, 3.8, 9.833], [4.785, 4.361, 5.25], [2.555, 8.235, 12.534], [1.575, 4.281, 10.068], [2.323, 4.278, 11.475], [0.264, 0.449, 9.428], [9.567, 6.902, 5.606], [9.892, 9.63, 13.361], [6.487, 0.56, 11.802], [7.359, 7.332, 11.203], [9.976, 4.324, 5.574], [4.895, 9.647, 8.295], [7.15, 6.618, 8.207], [6.222, 2.207, 5.413], [2.876, 5.806, 11.642], [1.167, 7.458, 10.348], [7.487, 4.775, 5.141], [0.604, 3.731, 7.698], [3.409, 4.463, 6.133], [5.507, 8.925, 6.976], [6.265, 3.812, 5.699], [4.749, 2.631, 10.675], [0.651, 5.4, 14.946], [0.049, 7.833, 7.996], [5.16, 8.303, 14.382], [2.859, 7.511, 6.595], [8.18, 8.68, 11.588], [9.984, 9.557, 5.995], [8.041, 0.689, 12.167], [9.77, 0.587, 6.488], [9.182, 3.349, 20.371], [2.189, 8.6, 20.378], [7.432, 10.014, 20.856], [3.932, 0.954, 22.385], [0.392, 1.951, 18.485], [3.918, 0.478, 17.002], [2.193, 3.05, 18.269], [5.684, 2.101, 21.959], [4.173, 0.11, 14.975], [9.241, 6.941, 16.65], [3.938, 8.645, 22.336], [0.399, 0.526, 17.094], [3.887, 7.229, 18.442], [2.186, 5.878, 20.568], [7.435, 6.204, 22.38], [0.471, 7.198, 18.489], [7.434, 4.763, 20.855], [2.185, 3.35, 20.374], [7.508, 7.197, 18.518], [5.687, 3.347, 20.372], [3.934, 10.013, 20.86], [5.734, 6.84, 16.778], [9.184, 8.598, 20.374], [7.479, 5.774, 17.029], [0.436, 6.204, 22.383], [5.683, 0.626, 20.571], [7.435, 0.955, 22.381], [9.122, 1.628, 16.588], [0.495, 5.746, 16.972], [0.324, 4.488, 18.629], [9.183, 2.101, 21.956], [3.936, 3.396, 22.33], [3.801, 5.594, 14.936], [2.186, 7.349, 21.96], [2.185, 0.628, 20.57], [0.434, 0.956, 22.383], [3.936, 6.202, 22.381], [3.784, 9.776, 18.702], [6.802, 4.226, 13.337], [4.057, 4.48, 18.632], [0.434, 10.015, 20.859], [3.935, 4.763, 20.855], [9.235, 8.298, 18.291], [9.227, 9.619, 16.703], [5.707, 3.105, 18.227], [3.927, 5.745, 16.882], [7.447, 4.512, 18.717], [3.956, 1.98, 18.393], [8.954, 4.311, 16.597], [5.685, 7.35, 21.956], [2.184, 2.101, 21.958], [0.434, 8.646, 22.334], [5.68, 8.214, 18.315], [5.626, 9.664, 16.987], [7.024, -0.199, 14.953], [9.184, 0.625, 20.568], [2.184, 8.353, 18.257], [5.683, 8.598, 20.372], [7.398, 0.373, 17.082], [7.518, 9.709, 18.718], [5.685, 5.875, 20.566], [2.095, 9.661, 16.643], [7.432, 8.647, 22.331], [5.979, 4.297, 16.584], [7.434, 3.398, 22.333], [7.438, 1.941, 18.474], [0.432, 3.397, 22.33], [0.434, 4.765, 20.856], [9.185, 7.35, 21.96], [9.185, 5.877, 20.569], [0.43, 9.769, 18.693], [9.138, 3.094, 18.222], [2.112, 1.685, 16.634], [2.197, 4.43, 16.87], [7.267, 2.958, 15.216], [4.268, 8.946, 11.434], [2.872, 8.362, 14.8], [7.724, 6.277, 14.578], [9.801, 5.992, 10.257], [5.78, 1.685, 16.616], [8.634, 8.463, 14.826], [8.029, 3.202, 11.346], [2.604, 3.542, 14.852], [1.416, 3.946, 12.801], [5.293, 6.246, 13.553], [2.17, 7.006, 16.626]]}, "run_times": ["melt and quench of 2 cells with the learned potential PET-MAD, 64 runs (158 atoms): 2,185 to 5,118 s each on 4 vCPUs (AMD EPYC, Intel Xeon).", "r²SCAN relaxation, 128 runs (158 atoms): 114 to 1,376 s each on 16 vCPUs (AMD EPYC, Intel Xeon).", "HSE06 single point, 4 runs (158 atoms): 381 to 628 s each on 16 vCPUs (AMD EPYC)."]}